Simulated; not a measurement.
{"formula": "Rb3KTc2O8", "space_group": "P-3m1", "property": "relaxed structure and formation energy", "method": {"name": "r²SCAN", "program": "dft", "known_error": "On oxides and halides in our tests, it missed measured formation enthalpies by 0.07 eV per atom and volumes by 1% on average. Its competing phases and elements may have used any of our builds. Put on one zero, their energies agreed within 0.13 meV per atom in nine of ten, but about one magnetic run in fifty ended in another state."}, "notes": ["A learned potential took the relaxation's first steps, and DFT finished it. No distortion of lower symmetry was looked for, except any that an order of spins or orbitals brings, so the crystal may be unstable against one.", "The hull is built from a list of measured and predicted phases of these elements, in the same method. Most of those were relaxed by a learned potential and then loosely by DFT, which in a few left the potential's cell as it was.", "In our tests the cohesive energies of 22 transition metals missed by 0.4 eV per atom on average, and a compound carries its elements' errors in proportion.", "The density takes Tc's mass number as 98.", "A label such as Rb1 counts that element's sites, in the structure's order.", "The formation energy is relative to bcc Rb, bcc K, hcp Tc and O₂ molecules.", "Our list of phases has no other structure of this formula, so none was compared.", "Technetium has no stable isotope, so this crystal is radioactive.", "r²SCAN can choose the wrong magnetic order, or give one to a crystal that really has none."], "caution": "Some of these results are doubtful; see the notes after them.", "structure": {"cell": {"a": 6.273, "c": 8.092}, "sites": [["Rb", "1a", 0, 0, 0], ["Rb", "2d", "1/3", "2/3", 0.3437], ["K", "1b", 0, 0, 0.5], ["Tc", "2d", "1/3", "2/3", 0.7956], ["O", "2d", "1/3", "2/3", 0.0111], ["O", "6i", 0.1824, 0.8176, 0.7122]], "relaxed_in": "r²SCAN", "before_relaxation": {"source": "a calculated one from the Alexandria database", "space_group": "P-3m1", "cell": {"a": 6.436, "c": 8.24}, "sites": [["Rb", "1a", 0, 0, 0], ["Rb", "2d", "1/3", "2/3", 0.3337], ["K", "1b", 0, 0, 0.5], ["Tc", "2d", "1/3", "2/3", 0.7898], ["O", "2d", "1/3", "2/3", 0.0049], ["O", "6i", 0.1832, 0.8168, 0.7096]]}}, "values": {"formation_energy_eV_per_atom": -1.836, "energy_above_hull_meV_per_atom": 8, "cohesive_energy_eV_per_atom": 4.57, "band_gap_eV": 0.13, "gap_is_direct": true, "least_direct_gap_eV": 0.13, "density_g_per_cm3": 3.73, "volume_Å3_per_atom": 19.69, "magnetic_order": "ferromagnetic", "kind_of_order_is_decided_in_this_method": false, "net_moment_μB_per_formula_unit": 2.0, "dimensions_of_bonding": 3, "is_polar": false, "nearest_neighbours_Å": {"Tc–O": 1.74, "K–O": 2.62, "Rb–O": 2.69}, "neighbours": {"Rb1": "12 O (6 at 3.06 and 6 at 3.62 Å)", "Rb2": "10 O (1 at 2.69, 6 at 3.17 and 3 at 3.40 Å)", "K": "6 O at 2.62 Å [KO₆ octahedron, angles 82 to 98°]", "Tc": "4 O (1 at 1.74 and 3 at 1.77 Å) [TcO₄ tetrahedron]", "O1": "1 Tc at 1.74 Å and 4 Rb (1 at 2.69 and 3 at 3.62 Å)", "O2": "1 Tc at 1.77 Å, 1 K at 2.62 Å and 4 Rb (1 at 3.06, 2 at 3.17 and 1 at 3.40 Å)"}, "shortest_distances_of_other_pairs_Å": {"Rb–Tc": 3.66, "Rb–K": 3.84}, "lowest_mixture_of_other_formulas": [{"formula": "Rb2TcO4", "space_group": "P2_1/c", "share_of_atoms": 0.75, "formation_energy_eV_per_atom": -1.841, "structure_is_by_analogy": true}, {"formula": "K2TcO4", "space_group": "C2/m", "share_of_atoms": 0.25, "formation_energy_eV_per_atom": -1.853, "structure_is_by_analogy": true}], "energy_above_that_mixture_meV_per_atom": 8}, "notes_on_the_results": {"notes": ["Another state ties with parallel spins, which are shown by convention.", "The magnetic order is undecided, since the lowest states are too close to rank with confidence.", "A distortion to a lower symmetry strains the crystal by up to 0.7% and shifts atoms by up to 0.09 Å, which is averaged out in the structure that is given.", "The band gap is direct, at M. Both edges of the gap belong to the majority spin.", "Without a U, the gap in r²SCAN of a compound with moments on an open d shell can be several times too narrow."]}, "run_times": {"relaxation_and_ground_state": ["The learned potential PET-MAD, first guess at the structure, which DFT may not use (14 atoms): 14 s on 4 vCPUs (AMD EPYC).", "r²SCAN single point, 8 runs (14 atoms): from 9 s (36 k-points, spin-polarised) to 27 s (100 k-points, spin-polarised, light settings) on 4 vCPUs (Intel Xeon), summing to 2.4 min.", "r²SCAN single point, 17 runs (spin-polarised): from 5 s (28 atoms, 50 k-points, light settings) to 33 s (28 atoms, 72 k-points, light settings) on 16 vCPUs, summing to 5.5 min.", "r²SCAN relaxation, 5 runs (spin-polarised): from 10 s (14 atoms, 144 k-points, 2 steps) to 66 s (14 atoms, 144 k-points, 14 steps) on 16 vCPUs, summing to 3.0 min.", "r²SCAN single point with band energies, 2 runs (14 atoms, 144 k-points, spin-polarised): 16 s (bands at 16 k-points) and 31 s (bands at 142 k-points) on 16 vCPUs (Intel Xeon).", "Together these used 2.7 vCPU-hours."]}}